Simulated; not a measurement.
{"formula": "Ba2ZnBi3", "space_group": "Pmm2", "property": "electric field gradients and quadrupole couplings", "method": {"name": "r²SCAN+rVV10", "program": "dft", "known_error": "In our tests on 74 crystals, 83 quadrupole couplings of various elements lay typically 10% from the measured ones, and within 25% four times in five, though small ones can be far off."}, "notes": ["The gradients are for atoms at rest. Vzz is the tensor's principal value of largest size. A coupling is the size of eQVzz/h, for the isotope's tabulated quadrupole moment Q (Stone, IAEA, INDC(NDS)-0833, 2021, and for Bi arXiv:2503.19488). A site's number counts its element's sites in the structure's order. The gradients are calculated with harder PAW data than usual, which can change the gradients at elements other than Bi by about a tenth.", "Spin–orbit coupling is left out, which can move the gradients at and beside Bi. In our tests it moved some heavy elements' by next to nothing, and Bi's in Bi₂Se₃ by over half."], "caution": "Some of these results are doubtful; see the notes after them.", "structure": {"cell": {"a": 4.667, "b": 4.971, "c": 9.513}, "sites": [["Ba", "1a", 0, 0, 0], ["Ba", "1c", 0.5, 0, 0.4948], ["Zn", "1b", 0, 0.5, 0.6649], ["Bi", "1b", 0, 0.5, 0.3785], ["Bi", "1d", 0.5, 0.5, 0.1446], ["Bi", "1d", 0.5, 0.5, 0.8083]], "relaxed_in": "r²SCAN+rVV10", "starting_structure": "a calculated one from the Alexandria database"}, "values": {"sites": {"Ba1": {"Vzz_1e21_V_per_m2": 4.11, "asymmetry": 0.01, "isotope": "137Ba", "quadrupole_coupling_size_MHz": 23.5, "highest_NQR_line_MHz": 11.7}, "Ba2": {"Vzz_1e21_V_per_m2": 4.8, "asymmetry": 0.2, "isotope": "137Ba", "quadrupole_coupling_size_MHz": 27.4, "highest_NQR_line_MHz": 13.8}, "Zn": {"Vzz_1e21_V_per_m2": 6.6, "asymmetry": 0.1, "isotope": "67Zn", "quadrupole_coupling_size_MHz": 19.5, "highest_NQR_line_MHz": 5.83}, "Bi1": {"Vzz_1e21_V_per_m2": -68.4, "asymmetry": 0.4, "Vzz_axis": "along b", "isotope": "209Bi", "quadrupole_coupling_size_MHz": 698, "highest_NQR_line_MHz": 115}, "Bi2": {"Vzz_1e21_V_per_m2": -96.2, "asymmetry": 0.92, "Vzz_axis": "along b", "isotope": "209Bi", "quadrupole_coupling_size_MHz": 982, "highest_NQR_line_MHz": 152}, "Bi3": {"Vzz_1e21_V_per_m2": -37.9, "asymmetry": 0.48, "Vzz_axis": "along b", "isotope": "209Bi", "quadrupole_coupling_size_MHz": 386, "highest_NQR_line_MHz": 63.2}}}, "ground_state": {"method": "r²SCAN+rVV10", "program": "dft", "energy_above_hull_meV_per_atom": 109, "magnetic_order": "none"}, "notes_on_the_results": {"notes": ["By Löwdin's projections, Bi1's p orbital along the axis of Vzz holds 1.41 electrons, and the two across it 1.11 each on average; Bi2's p orbital along the axis of Vzz holds 1.44 electrons, and the two across it 0.98 each on average; Bi3's p orbital along the axis of Vzz holds 1.45 electrons, and the two across it 1.27 each on average. These counts move charge from anions to cations, so they compare only between sites with like neighbours, and to about 0.03 electron. In our tests such counts followed large changes of a gradient, but not always those of about 10%.", "At Ba1, Ba2 and Zn, a coarser mesh of k-points may change the gradient by up to a quarter, or by 0.04 × 10²¹ V/m² where it is small.", "Where the asymmetry is near 1, Vzz's sign and axis say little.", "The remaining notes are on the crystal's structure and ground state.", "Spin–orbit coupling takes the ground state's density of states at the Fermi level from 0.54 to 0.68 per eV per atom."]}, "run_times": {"this_property": ["r²SCAN+rVV10 single point with electric field gradients, 2 runs (6 atoms, 800 eV cutoff): 57 s (900 k-points) and 1.8 min (1,820 k-points) on 16 vCPUs (Intel Xeon).", "r²SCAN+rVV10 single point (6 atoms, 432 k-points): 88 s on 4 vCPUs (Intel Xeon).", "Together these used 50 vCPU-minutes."]}}